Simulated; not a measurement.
{"formula": "Ca2GaGeN", "space_group": "P2_1/m", "property": "phonon spectrum", "method": {"name": "harmonic phonons by finite displacements in r²SCAN", "program": "The DFT code for the forces and phonopy 4.13 for the interpolation, with our own scripts for the force constants and sums", "known_error": "In our tests of r²SCAN on insulators without moments, the highest optical frequency at Γ, without any longitudinal shift, was typically 1.3% from the measured one (91 crystals) and the entropy at 298 K 1.2% (62), with nine in ten within about 6 and 4%, but one soft polar mode was 30% too low."}, "notes": ["The force constants are from frozen waves at 8 distinct wavevectors, on a superlattice that is at least 7 Å across.", "On a superlattice under 10 Å across the displacements may be off by 5% or more, since it has few of the long waves on which they rest.", "The sums over the modes are given whether or not the crystal survives to each temperature, and leave out anharmonicity and thermal expansion.", "An instability between the calculated wavevectors could be missed, as could a weak one to a uniform strain.", "The Debye temperature is that of a Debye spectrum with the same mean frequency, and can lie far from the usual one, which rests on the sound waves.", "The dispersion's lines are in the reciprocal axes of the conventional cell, and run from Γ up to the wave that doubles the primitive cell. A point with * is interpolated, which is least sure for the lowest branches, and can make a real mode imaginary. On a superlattice under 10 Å across, a low mode with * can be off by half or more, as one was in our test of HfVGe. Without the LO–TO splitting, its longitudinal modes may be too low at ζ = 0, and any interpolated point is less sure.", "Wavevectors q are in the reciprocal axes of the conventional cell."], "caution": "Some of these results are doubtful; see the notes after them.", "structure": {"cell": {"a": 6.644, "b": 3.91, "c": 8.175, "beta": 108.13}, "sites": [["Ca", "2e", 0.1799, 0.25, 0.3725], ["Ca", "2e", 0.1942, 0.25, 0.9673], ["Ga", "2e", 0.5327, 0.25, 0.7516], ["Ge", "2e", 0.6879, 0.25, 0.3017], ["N", "2e", 0.8307, 0.25, 0.8303]], "relaxed_in": "r²SCAN", "starting_structure": "a calculated one, made by putting other elements into a structure from the Materials Project or the Crystallography Open Database and relaxing it with the learned potential PET-OMat"}, "values": {"has_imaginary_modes": false, "highest_frequency_cm-1": 679, "optical_frequencies_at_gamma_cm-1": [70, 88, 100, 106, 125, 133, 140, 147, 149, 173, 174, 175, 178, 185, 208, 240, 242, 253, 261, 265, 277, 282, 284, 309, 311, 625, 661], "frequencies_at_zone_boundary_cm-1": {"q = (0, 0, 1/2)": [49, 53, 65, 66, 90, 92, 112, 118, 137, 138, 141, 146, 161, 176, 183, 195, 197, 200, 219, 243, 256, 258, 270, 273, 282, 288, 335, 347, 635, 660], "q = (1/2, 0, 1/2)": [62, 63, 72, 84, 97, 103, 118, 125, 126, 132, 141, 149, 160, 167, 179, 184, 199, 218, 230, 248, 256, 259, 272, 276, 276, 291, 313, 313, 660, 679], "q = (1/2, 0, 0)": [72, 75, 75, 77, 79, 102, 117, 126, 127, 137, 142, 145, 160, 169, 173, 182, 195, 217, 232, 250, 257, 257, 273, 275, 278, 281, 300, 326, 670, 675], "q = (1/2, 1/2, 1/2)": [79, 79, 91, 91, 109, 109, 128, 128, 146, 146, 158, 158, 178, 178, 193, 193, 207, 207, 236, 236, 257, 257, 284, 284, 287, 287, 343, 343, 634, 634], "q = (1/2, 1/2, 0)": [80, 80, 91, 91, 107, 107, 125, 125, 152, 152, 165, 165, 178, 178, 188, 188, 202, 202, 238, 238, 258, 258, 274, 274, 294, 294, 344, 344, 633, 633], "q = (0, 1/2, 0)": [82, 82, 105, 105, 116, 116, 138, 138, 153, 153, 156, 156, 174, 174, 184, 184, 206, 206, 223, 223, 259, 259, 273, 273, 289, 289, 358, 358, 641, 641], "q = (0, 1/2, 1/2)": [86, 86, 101, 101, 116, 116, 137, 137, 147, 147, 159, 159, 177, 177, 181, 181, 208, 208, 226, 226, 256, 256, 273, 273, 289, 289, 362, 362, 640, 640]}, "dispersion_cm-1": {"(ζ, 0, 0)": {"ζ = 0": [0, 0, 0, 70, 88, 100, 106, 125, 133, 140, 147, 149, 173, 174, 175, 178, 185, 208, 240, 242, 253, 261, 265, 277, 281, 284, 309, 311, 625, 661], "ζ = 1/4*": [41, 45, 69, 85, 87, 95, 101, 118, 131, 140, 141, 147, 167, 172, 179, 182, 188, 214, 237, 248, 255, 259, 269, 276, 276, 285, 306, 318, 645, 670], "ζ = 1/2": [72, 75, 75, 77, 79, 102, 117, 126, 127, 137, 142, 145, 160, 169, 173, 182, 195, 217, 232, 250, 257, 257, 273, 275, 278, 281, 300, 326, 670, 675]}, "(0, ζ, 0)": {"ζ = 0": [0, 0, 0, 70, 88, 100, 106, 125, 133, 140, 147, 149, 173, 174, 175, 178, 185, 208, 240, 242, 253, 261, 265, 277, 281, 284, 309, 311, 625, 661], "ζ = 1/4*": [60, 78, 83, 92, 94, 106, 111, 126, 148, 152, 158, 161, 167, 167, 174, 181, 203, 204, 229, 239, 261, 263, 279, 281, 287, 291, 316, 323, 629, 655], "ζ = 1/2": [82, 82, 105, 105, 116, 116, 138, 138, 153, 153, 156, 156, 174, 174, 184, 184, 206, 206, 223, 223, 259, 259, 273, 273, 289, 289, 358, 358, 641, 641]}, "(0, 0, ζ)": {"ζ = 0": [0, 0, 0, 70, 88, 100, 106, 125, 133, 140, 147, 149, 173, 174, 175, 178, 185, 208, 240, 242, 253, 261, 265, 277, 281, 284, 309, 311, 625, 661], "ζ = 1/4*": [31, 31, 51, 70, 80, 102, 111, 120, 134, 142, 145, 147, 165, 175, 179, 186, 191, 205, 228, 242, 254, 260, 267, 276, 281, 287, 318, 335, 629, 661], "ζ = 1/2": [49, 53, 65, 66, 90, 92, 112, 118, 137, 138, 141, 146, 161, 176, 183, 195, 197, 200, 219, 243, 256, 258, 270, 273, 282, 288, 335, 347, 635, 660]}}, "density_of_states": {"bin_width_cm-1": 40, "percent_of_modes": [0, 5, 18, 14, 17, 11, 13, 10, 4, 0, 0, 0, 0, 0, 0, 3, 4]}, "mean_frequency_cm-1": 218, "mean_frequency_by_element_cm-1": {"Ca": 182, "Ga": 185, "Ge": 150, "N": 393}, "debye_temperature_of_the_mean_frequency_K": 419, "widest_gap_cm-1": 263, "branch_groups": [{"branches": 28, "range_cm-1": [0, 362], "kinetic_energy_percent": {"Ca": 43, "Ge": 21, "Ga": 21, "N": 15}}, {"branches": 2, "range_cm-1": [625, 679], "kinetic_energy_percent": {"N": 90}}], "zero_point_energy_meV_per_atom": 40.6, "vibrational_free_energy_meV_per_atom": {"50 K": 40, "100 K": 37, "200 K": 22, "298 K": -4, "600 K": -123, "1000 K": -340}, "vibrational_entropy_J_per_K_mol_atoms": {"50 K": 2.4, "100 K": 8.9, "200 K": 20.7, "298 K": 29.2, "600 K": 45.5, "1000 K": 58.0}, "isochoric_heat_capacity_J_per_K_mol_atoms": {"50 K": 5.5, "100 K": 13.4, "200 K": 20.1, "298 K": 22.3, "600 K": 24.2, "1000 K": 24.7}, "isochoric_specific_heat_at_298_K_J_per_g_K": 0.472, "mean_on_site_force_constant_N_per_m": {"Ca": 86, "Ga": 193, "Ge": 119, "N": 153}, "rms_displacement_along_one_axis_at_298_K_Å": {"Ca": 0.094, "Ga": 0.09, "Ge": 0.095, "N": 0.094}, "rms_displacement_along_one_axis_at_0_K_Å": {"Ca": 0.051, "Ga": 0.043, "Ge": 0.044, "N": 0.062}, "rms_displacement_by_axis_at_298_K_Å": {"Ca": {"a": 0.093, "b": 0.098, "c": 0.092}, "Ga": {"a": 0.081, "b": 0.083, "c": 0.108}, "Ge": {"a": 0.09, "b": 0.079, "c": 0.115}, "N": {"a": 0.082, "b": 0.099, "c": 0.104}}}, "ground_state": {"method": "r²SCAN", "program": "dft", "energy_above_hull_meV_per_atom": 0, "magnetic_order": "none"}, "notes_on_the_results": {"notes": ["With so small a gap the electrons are smeared by 0.15 eV, as a metal's are, which can put some of them across it.", "The band gap in r²SCAN is too small for Born charges, so the LO–TO splitting is left out near Γ, and the top of each band of modes may be too low. So may the highest frequency, and any gap between the bands may be too wide or not be real.", "The zone's boundary is listed only where a wave doubles the cell. The softest mode there has 40% of its kinetic energy on Ga, 27% on Ca and 27% on Ge, and moves the atoms mostly along a. Ga moves furthest.", "The remaining notes are on the crystal's structure and ground state.", "In r²SCAN, a gap as narrow as this crystal's is often half the real one, or less."]}, "run_times": {"this_property": ["r²SCAN single point (10 atoms, 288 k-points): 25 s on 4 vCPUs (AMD EPYC).", "r²SCAN single point, 82 runs: from 11 s (10 atoms, 288 k-points) to 42 s (20 atoms, 144 k-points) on 16 vCPUs, summing to 36 min.", "phonopy, phonon spectrum and thermal properties from given force constants (10 atoms): 2 s on 4 vCPUs (AMD EPYC).", "phonopy, phonon density of states from given force constants (10 atoms): 2 s on 4 vCPUs (AMD EPYC).", "phonopy, phonon dispersion from given force constants (10 atoms): 2 s on 4 vCPUs (AMD EPYC).", "Together these used 9.6 vCPU-hours."]}}